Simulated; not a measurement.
{"material": "amorphous Zn₇₇Sn₁₃Al₁₀ oxide", "family": "amorphous oxide semiconductors", "design": {"base": "Zn", "second": "Sn", "second_percent": 13, "third": "Al", "third_percent": 10, "fourth": null, "fourth_percent": 0}, "nominal_atomic_percent": {"Al": 4.59, "O": 54.13, "Sn": 5.96, "Zn": 35.32}, "method": "One cell of this glass, which learned potentials quenched from the melt and DFT then relaxed. One cell's values scatter about the glass's. Springs kept the hot anions from pairing. So fast a quench leaves more disorder than a real glass has, and the composition may really crystallise or unmix. VASP then calculated the cells in r²SCAN+rVV10 at one k-point, without spin. A cell counts as relaxed if no force is over 0.15 eV/Å. A learned potential proposes how the ions follow a strain or a field, and directions in which it slides are pinned. That can leave one cell's modulus a fifth too high. The moduli are Voigt's averages, an upper bound. Neighbours are counted within 1.32 times the cation's usual distance to its three nearest anions, and their means are over the cations. The mean bond length averages each kind of bond's median. The formation energy is from the elements' crystals and molecules, whose runs had their own cutoff and k-meshes, with no correction. The electrons' responses are plain r²SCAN's. ε∞ is from our DFT code, by perturbation theory on a 3×3×3 mesh, with the cells as VASP had relaxed them. The ions' part of κ is VASP's, with Born charges from a finite field at one k-point. The spectrum is VASP's, of independent electrons on a 3×3×3 mesh, with the empty bands raised by HSE06's shift. Tauc's line is fitted where α is 30,000 to 200,000 per cm, and no gap is given where it ends well below the cells' lowest transitions. The index is at 633 nm, from our DFT code's ε∞, with that spectrum's dispersion.", "check_against_measurements": {"summary": "Against measurements on dense films and bulk glasses of oxides and oxynitrides, this method's mean error, and its root-mean-square error in a change, were: density 1% low and 5% (45 cases); Young's modulus 18% low and 21% (29 cases); index 1% high and 3% (34 cases); dielectric constant κ 3% low and 37% (76 cases); Tauc gap 13% low and 23% (31 cases, and 1 with no value). Over amorphous materials of all sorts, they were 1% high and 2% for 50 bond lengths, and 1% high and 13% for 53 coordination numbers. No formation energy or thermal conductivity was compared. Those cases had ε∞ from VASP's finite field at one k-point, so the index and κ with our DFT code's ε∞ haven't been compared with measurements.", "properties": {"density": {"bar": "met", "least_change_taken_as_resolved": "12%"}, "Young's modulus": {"bar": "missed, with an error in a change of 21% (23% among films), against a bar of 11% and 64% for predicting no change", "least_change_taken_as_resolved": "26%"}, "refractive index": {"bar": "missed, with an error in a change of 4.1% among films, against a bar of 3.5% and 19% for predicting no change", "least_change_taken_as_resolved": "7%"}, "dielectric constant κ": {"bar": "missed, with an error in a change of 37% (45% among films), against a bar of 15% and 90% for predicting no change", "least_change_taken_as_resolved": "57%"}, "mean bond length": {"bar": "missed, with an error in a change of 2.7% among films, against a bar of 2% and 22% for predicting no change", "least_change_taken_as_resolved": "4%"}, "mean coordination number": {"bar": "missed, with an error in a change of 13% (15% among films), against a bar of 10% and 69% for predicting no change", "least_change_taken_as_resolved": "17%"}}}, "atoms_in_the_cell": {"Al": 4, "O": 53, "Sn": 6, "Zn": 35}, "density_g_per_cm3": 5.675, "youngs_modulus_gpa": 106.882, "mean_coordination": 4.533, "mean_bond_length_angstrom": 1.987, "formation_energy_ev_per_atom": -1.762, "static_dielectric_constant": 13.52, "refractive_index": 2.073, "bulk_modulus_gpa": 111.841, "shear_modulus_gpa": 39.86, "electronic_dielectric_constant": 4.095, "hse06_gap_between_levels_at_gamma_ev": 2.501, "failures": [], "structure_from_the_learned_potential": {"cubic_cell_side_angstrom": 10.53, "positions_angstrom": {"Al": [[3.027, 6.155, 2.763], [1.689, 9.601, 8.903], [8.722, 4.206, 4.441], [7.901, 7.069, 3.912]], "O": [[8.003, 9.108, 10.156], [8.861, 8.629, 4.151], [7.089, 7.365, 2.332], [3.142, 8.65, 8.787], [8.638, 10.121, 6.79], [7.511, 5.537, 4.789], [1.075, 5.645, 0.722], [5.901, 9.483, 7.642], [7.733, 3.594, 2.954], [0.157, 9.116, 1.626], [6.418, 5.5, 7.246], [1.677, 6.915, 3.671], [2.039, 0.385, 10.046], [3.874, 6.994, 6.399], [0.34, 8.553, 9.372], [7.47, 1.862, 7.898], [9.586, 0.86, 9.831], [10.247, 3.747, 3.519], [1.138, 3.177, 9.267], [8.664, 7.446, 7.69], [0.841, 5.672, 8.28], [5.748, 9.838, 2.862], [6.832, 2.506, 0.152], [5.619, 7.967, 10.475], [5.028, 3.246, 7.954], [2.368, 4.233, 6.574], [3.057, 10.315, 2.554], [6.584, 7.819, 5.113], [5.177, 2.021, 2.729], [3.582, 2.989, 0.072], [0.918, 10.073, 7.414], [3.44, 7.274, 1.481], [9.834, 4.834, 5.928], [9.337, 3.53, 0.589], [4.484, 6.565, 3.715], [5.121, 4.114, 5.201], [5.129, 0.47, 10.436], [5.318, 1.448, 5.48], [6.693, 5.346, 10.418], [8.193, 0.649, 2.148], [9.513, 6.285, 3.392], [0.229, 2.071, 6.501], [9.247, 6.494, 0.414], [0.703, 7.661, 5.983], [3.081, 1.404, 7.331], [2.743, 4.406, 2.654], [7.936, 2.869, 5.42], [0.694, 1.743, 2.025], [9.126, 4.051, 8.386], [0.53, 10.417, 4.543], [3.266, 9.731, 5.522], [2.637, 2.035, 4.707], [3.657, 5.67, 9.279]], "Sn": [[3.869, 2.873, 6.172], [0.501, 3.846, 7.36], [7.409, 7.203, 0.34], [8.465, 2.495, 9.542], [5.494, 6.121, 5.407], [1.736, 0.628, 5.958]], "Zn": [[7.376, 8.506, 6.716], [0.379, 6.053, 4.907], [8.923, 1.492, 6.403], [3.922, 3.117, 1.971], [1.508, 2.998, 3.428], [3.5, 0.042, 0.804], [9.177, 10.094, 0.869], [5.456, 5.12, 8.924], [2.417, 4.587, 10.349], [6.719, 3.514, 6.86], [2.71, 2.001, 9.074], [9.288, 2.301, 2.349], [3.782, 7.417, 10.156], [6.218, 0.672, 6.938], [6.289, 2.786, 4.116], [0.459, 7.524, 0.469], [10.239, 5.075, 2.008], [9.266, 9.653, 8.631], [4.117, 8.893, 7.127], [4.349, 0.32, 3.933], [6.095, 9.585, 9.576], [7.555, 9.721, 3.337], [7.298, 4.152, 1.224], [10.03, 9.222, 5.7], [6.275, 0.919, 1.545], [10.118, 5.086, 9.87], [10.513, 8.001, 3.152], [2.523, 7.985, 5.111], [1.193, 10.509, 2.714], [5.206, 2.294, 9.65], [2.765, 5.912, 7.58], [0.081, 7.376, 7.79], [5.093, 8.034, 2.398], [8.372, 5.67, 7.072], [0.661, 1.762, 0.125]]}}, "structure_relaxed_by_dft": {"cubic_cell_side_angstrom": 10.5, "positions_angstrom": {"Al": [[3.007, 6.137, 2.729], [1.665, 9.581, 8.875], [8.7, 4.212, 4.434], [7.871, 7.049, 3.891]], "O": [[7.968, 9.094, 10.141], [8.838, 8.592, 4.155], [7.07, 7.346, 2.314], [3.11, 8.622, 8.741], [8.572, 10.106, 6.758], [7.487, 5.534, 4.787], [1.091, 5.626, 0.732], [5.882, 9.445, 7.62], [7.715, 3.596, 2.954], [0.17, 9.079, 1.632], [6.395, 5.504, 7.224], [1.67, 6.885, 3.652], [2.02, 0.378, 10.024], [3.855, 6.981, 6.356], [0.329, 8.533, 9.356], [7.452, 1.871, 7.888], [9.555, 0.854, 9.803], [10.226, 3.736, 3.53], [1.142, 3.166, 9.233], [8.632, 7.446, 7.706], [0.843, 5.667, 8.26], [5.739, 9.812, 2.85], [6.818, 2.492, 0.175], [5.593, 7.925, 10.444], [5.012, 3.238, 7.936], [2.37, 4.222, 6.549], [3.05, 10.259, 2.558], [6.543, 7.809, 5.076], [5.173, 2.004, 2.722], [3.576, 2.966, 0.066], [0.887, 10.041, 7.383], [3.384, 7.292, 1.464], [9.804, 4.828, 5.923], [9.333, 3.52, 0.601], [4.484, 6.52, 3.66], [5.116, 4.094, 5.189], [5.106, 0.466, 10.403], [5.318, 1.432, 5.467], [6.701, 5.322, 10.373], [8.187, 0.645, 2.166], [9.473, 6.246, 3.384], [0.237, 2.07, 6.481], [9.237, 6.487, 0.425], [0.694, 7.634, 5.954], [3.071, 1.387, 7.309], [2.737, 4.388, 2.63], [7.919, 2.87, 5.411], [0.701, 1.742, 2.026], [9.098, 4.056, 8.37], [0.495, 10.416, 4.53], [3.244, 9.709, 5.493], [2.645, 2.027, 4.687], [3.643, 5.651, 9.249]], "Sn": [[3.868, 2.858, 6.16], [0.504, 3.843, 7.339], [7.397, 7.186, 0.331], [8.444, 2.498, 9.529], [5.467, 6.101, 5.372], [1.726, 0.633, 5.932]], "Zn": [[7.341, 8.464, 6.685], [0.39, 6.012, 4.88], [8.909, 1.491, 6.371], [3.923, 3.099, 1.964], [1.512, 2.997, 3.42], [3.482, 0.013, 0.801], [9.167, 10.064, 0.878], [5.442, 5.111, 8.902], [2.412, 4.56, 10.309], [6.708, 3.516, 6.856], [2.717, 1.978, 9.055], [9.268, 2.285, 2.374], [3.745, 7.401, 10.115], [6.259, 0.65, 6.903], [6.281, 2.761, 4.11], [0.514, 7.496, 0.472], [10.184, 5.048, 1.982], [9.211, 9.628, 8.61], [4.104, 8.881, 7.092], [4.337, 0.321, 3.93], [6.066, 9.552, 9.548], [7.535, 9.701, 3.364], [7.261, 4.144, 1.236], [9.991, 9.201, 5.695], [6.264, 0.893, 1.541], [10.092, 5.09, 9.84], [10.474, 7.962, 3.148], [2.507, 7.965, 5.084], [1.188, 10.47, 2.71], [5.212, 2.278, 9.617], [2.758, 5.913, 7.55], [0.091, 7.375, 7.768], [5.069, 8.023, 2.363], [8.352, 5.667, 7.067], [0.658, 1.776, 0.131]]}}, "run_times": ["r²SCAN response to a field in our DFT code, 4 runs (96 to 100 atoms): 24 to 32 s each on one H100."]}